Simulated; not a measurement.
{"formula": "CsMg4SbAs2", "space_group": "P4/mmm", "property": "electric field gradients and quadrupole couplings", "method": {"name": "r²SCAN+rVV10", "program": "dft", "known_error": "In our tests on 74 crystals, 83 quadrupole couplings of various elements lay typically 10% from the measured ones, and within 25% four times in five, though small ones can be far off."}, "notes": ["The gradients are for atoms at rest. Vzz is the tensor's principal value of largest size. A coupling is the size of eQVzz/h, for the isotope's tabulated quadrupole moment Q (Stone, IAEA, INDC(NDS)-0833, 2021).", "Spin–orbit coupling is left out, which can move the gradients at and beside Sb. In our tests it moved some heavy elements' by next to nothing, and Bi's in Bi₂Se₃ by over half.", "The remaining notes are on the crystal's structure and ground state.", "The gap in r²SCAN+rVV10 is typically 20 to 30% too narrow, by our tests."], "structure": {"cell": {"a": 4.544, "c": 10.981}, "sites": [["Cs", "1a", 0, 0, 0], ["Mg", "4i", 0, 0.5, 0.3319], ["Sb", "1b", 0, 0, 0.5], ["As", "2h", 0.5, 0.5, 0.2117]], "relaxed_in": "r²SCAN+rVV10", "starting_structure": "a calculated one from the Open Quantum Materials Database"}, "values": {"sites": {"Cs": {"Vzz_1e21_V_per_m2": 0.12, "asymmetry": 0.0, "isotope": "133Cs", "quadrupole_coupling_size_MHz": 0.0099, "highest_NQR_line_MHz": 0.0021}, "Mg": {"Vzz_1e21_V_per_m2": -2.01, "asymmetry": 0.25, "isotope": "25Mg", "quadrupole_coupling_size_MHz": 9.69, "highest_NQR_line_MHz": 2.87}, "Sb": {"Vzz_1e21_V_per_m2": 6.32, "asymmetry": 0.0, "isotope": "121Sb", "quadrupole_coupling_size_MHz": 83.0, "highest_NQR_line_MHz": 24.9}, "As": {"Vzz_1e21_V_per_m2": -2.6, "asymmetry": 0.0, "Vzz_axis": "along c", "isotope": "75As", "quadrupole_coupling_size_MHz": 19.5, "highest_NQR_line_MHz": 9.76}}}, "ground_state": {"method": "r²SCAN+rVV10", "program": "dft", "energy_above_hull_meV_per_atom": 31, "magnetic_order": "none"}, "notes_on_the_results": {"notes": ["By Löwdin's projections, As's p orbital along the axis of Vzz holds 1.60 electrons, and the two across it 1.55 each on average. These counts move charge from anions to cations, so they compare only between sites with like neighbours, and to about 0.03 electron. In our tests an imbalance of under 0.2 electron followed the gradient poorly."]}, "run_times": {"this_property": ["r²SCAN+rVV10 single point with electric field gradients (8 atoms, 192 k-points): 19 s on 4 vCPUs (Intel Xeon).", "r²SCAN+rVV10 single point (8 atoms, 192 k-points): 21 s on 4 vCPUs (Intel Xeon).", "Together these used 2.7 vCPU-minutes."]}}